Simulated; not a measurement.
{"formula": "BaSr2Al2Sb4", "space_group": "C2/m", "property": "relaxed structure and formation energy", "method": {"name": "r²SCAN+rVV10", "program": "dft"}, "notes": ["A learned potential took the relaxation's first steps, and DFT finished it. No distortion of lower symmetry was looked for, except any that an order of spins or orbitals brings, so the crystal may be unstable against one.", "The values with spin–orbit coupling rest on a further run, with no atom moved. All the others leave it out.", "The hull is built from a list of measured and predicted phases of these elements, in the same method. Most of those were relaxed by a learned potential and then loosely by DFT, which in a few left the potential's cell as it was.", "A label such as Sb1 counts that element's sites, in the structure's order.", "The formation energy is relative to bcc Ba, fcc Sr (ferromagnetic in r²SCAN+rVV10, unlike the real metal; the moments lower that metal by about 8 meV per Sr atom), fcc Al and rhombohedral Sb.", "Our list of phases has no other structure of this formula, so none was compared."], "caution": "Some of these results are doubtful; see the notes after them.", "structure": {"cell": {"a": 17.172, "b": 4.462, "c": 8.196, "beta": 110.37}, "sites": [["Ba", "2a", 0, 0, 0], ["Sr", "4i", 0.1249, 0, 0.5426], ["Al", "4i", 0.3268, 0, 0.0186], ["Sb", "4i", 0.2176, 0, 0.2017], ["Sb", "4i", 0.4711, 0, 0.2857]], "relaxed_in": "r²SCAN+rVV10", "before_relaxation": {"source": "a calculated one from the Alexandria database", "space_group": "C2/m", "cell": {"a": 17.266, "b": 4.545, "c": 8.218, "beta": 110.3}, "sites": [["Ba", "2a", 0, 0, 0], ["Sr", "4i", 0.127, 0, 0.5474], ["Al", "4i", 0.3266, 0, 0.0165], ["Sb", "4i", 0.2178, 0, 0.2021], ["Sb", "4i", 0.473, 0, 0.2894]]}}, "values": {"formation_energy_eV_per_atom": -0.829, "energy_above_hull_meV_per_atom": 82, "cohesive_energy_eV_per_atom": 3.58, "band_gap_eV": 0.0, "states_at_fermi_level_per_eV_per_atom": 0.05, "unenhanced_sommerfeld_coefficient_mJ_per_K2_per_mol_of_atoms": 0.12, "density_g_per_cm3": 4.82, "volume_Å3_per_atom": 32.71, "magnetic_order": "none", "formation_energy_with_spin_orbit_eV_per_atom": -0.83, "band_gap_with_spin_orbit_eV": 0.0, "states_at_fermi_level_with_spin_orbit_per_eV_per_atom": 0.05, "dimensions_of_bonding": 3, "is_polar": false, "nearest_neighbours_Å": {"Al–Sb": 2.68, "Sr–Sb": 3.36, "Ba–Sb": 3.39}, "neighbours": {"Ba": "6 Sb (4 at 3.39 and 2 at 3.52 Å) and 4 Al at 3.76 Å", "Sr": "7 Sb at 3.36 to 3.67 Å", "Al": "4 Sb (1 at 2.68, 1 at 2.78 and 2 at 2.80 Å), 2 Al at 3.39 Å and 2 Ba at 3.76 Å", "Sb1": "3 Al (1 at 2.78 and 2 at 2.80 Å), 1 Ba at 3.52 Å and 3 Sr (2 at 3.57 and 1 at 3.67 Å)", "Sb2": "1 Al at 2.68 Å, 1 Sb at 3.30 Å, 4 Sr (2 at 3.36 and 2 at 3.54 Å) and 2 Ba at 3.39 Å"}, "lowest_mixture_of_other_formulas": [{"formula": "Sr3Al2Sb4", "space_group": "C2/c", "share_of_atoms": 0.667, "formation_energy_eV_per_atom": -0.893, "structure_is_by_analogy": true}, {"formula": "Ba3Al2Sb4", "space_group": "Pnma", "share_of_atoms": 0.333, "formation_energy_eV_per_atom": -0.947, "structure_is_by_analogy": true}], "energy_above_that_mixture_meV_per_atom": 82}, "notes_on_the_results": {"notes": ["The states at the Fermi level are averaged over about 0.1 eV. Its bands overlap so little that this average may be what gives it most of them, so they and the Sommerfeld coefficient are only rough.", "No moments survive from a start with parallel spins.", "It has no gap, as the valence and conduction bands overlap, by at least 0.20 eV.", "With spin–orbit coupling it has no gap, as the valence and conduction bands overlap by at least 0.18 eV. Without it there is none, as they overlap by at least 0.20 eV. The two overlaps come from different k-points, so a change in them needn't all be the coupling's.", "Its bands, in r²SCAN+rVV10, touch or overlap only slightly, and that functional can close a real gap."], "on_the_method": {"known_error": "On compounds with a large volume per atom in our tests, it missed measured formation enthalpies by 0.06 eV per atom and volumes by 1.7% on average. Its competing phases and elements may have used any of our builds. Put on one zero, their energies agreed within 0.13 meV per atom in nine of ten, but about one magnetic run in fifty ended in another state."}}, "run_times": {"relaxation_and_ground_state": ["The learned potential PET-MAD, first guess at the structure, which DFT may not use (9 atoms): 16 s on 4 vCPUs (AMD EPYC).", "r²SCAN+rVV10 single point, 2 runs (9 atoms): 14 s (135 k-points, light settings) and 15 s (36 k-points, spin-polarised) on 4 vCPUs (AMD EPYC).", "r²SCAN+rVV10 single point, 2 runs (9 atoms): 7 s (135 k-points, spin-polarised, light settings) and 12 s (405 k-points) on 16 vCPUs (AMD EPYC).", "r²SCAN+rVV10 relaxation (9 atoms, 144 k-points, 8 steps): 17 s on 16 vCPUs (AMD EPYC).", "r²SCAN+rVV10 single point with band energies, 3 runs (9 atoms, 160 k-points): from 5 s (bands at 10 k-points) to 13 s (bands at 214 k-points) on 16 vCPUs (AMD EPYC), summing to 25 s.", "r²SCAN+rVV10 single point with density of states (9 atoms, 80 k-points, 640-point k-mesh for the density of states): 13 s on 16 vCPUs (AMD EPYC).", "r²SCAN+rVV10+SOC single point with density of states (9 atoms, 80 k-points, 640-point k-mesh for the density of states): 40 s on 16 vCPUs (AMD EPYC).", "r²SCAN+rVV10+SOC single point with band energies (9 atoms, 80 k-points, bands at 12 k-points): 17 s on 16 vCPUs (AMD EPYC).", "Together these used 38 vCPU-minutes."]}}